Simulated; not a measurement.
{"formula": "La3Rh4Ge4", "space_group": "Immm", "property": "electric field gradients and quadrupole couplings", "method": {"name": "r²SCAN", "program": "dft", "known_error": "In our tests on 74 crystals, 83 quadrupole couplings of various elements lay typically 10% from the measured ones, and within 25% four times in five, though small ones can be far off."}, "notes": ["The gradients are for atoms at rest. Vzz is the tensor's principal value of largest size. A coupling is the size of eQVzz/h, for the isotope's tabulated quadrupole moment Q (Stone, IAEA, INDC(NDS)-0833, 2021). A site's number counts its element's sites in the structure's order."], "caution": "Some of these results are doubtful; see the notes after them.", "structure": {"cell": {"a": 4.19, "b": 4.246, "c": 25.354}, "sites": [["La", "2a", 0, 0, 0], ["La", "4j", 0.5, 0, 0.3556], ["Rh", "4i", 0, 0, 0.2498], ["Rh", "4j", 0.5, 0, 0.1006], ["Ge", "4i", 0, 0, 0.4506], ["Ge", "4j", 0.5, 0, 0.1989]], "relaxed_in": "r²SCAN", "starting_structure": "a calculated one from the Materials Project"}, "values": {"sites": {"La1": {"Vzz_1e21_V_per_m2": -3.62, "asymmetry": 0.83, "Vzz_axis": "along a", "isotope": "139La", "quadrupole_coupling_size_MHz": 18.1, "highest_NQR_line_MHz": 3.58}, "La2": {"Vzz_1e21_V_per_m2": 5.23, "asymmetry": 0.96, "Vzz_axis": "along b", "isotope": "139La", "quadrupole_coupling_size_MHz": 26.1, "highest_NQR_line_MHz": 5.03}, "Rh1": {"Vzz_1e21_V_per_m2": 2.44, "asymmetry": 0.23}, "Rh2": {"Vzz_1e21_V_per_m2": 14.2, "asymmetry": 0.09}, "Ge1": {"Vzz_1e21_V_per_m2": -4.72, "asymmetry": 0.99, "isotope": "73Ge", "quadrupole_coupling_size_MHz": 22.4, "highest_NQR_line_MHz": 3.41}, "Ge2": {"Vzz_1e21_V_per_m2": -4.97, "asymmetry": 0.02, "isotope": "73Ge", "quadrupole_coupling_size_MHz": 23.6, "highest_NQR_line_MHz": 3.93}}}, "ground_state": {"method": "r²SCAN", "program": "dft", "energy_above_hull_meV_per_atom": 0, "magnetic_order": "none"}, "notes_on_the_results": {"notes": ["At Rh1, Rh2, Ge1 and Ge2, a coarser mesh of k-points may change the gradient by up to a quarter, or by 0.04 × 10²¹ V/m² where it is small.", "Where the asymmetry is near 1, Vzz's sign and axis say little."]}, "run_times": {"this_property": ["r²SCAN single point with electric field gradients (11 atoms, 880 k-points): 19 s on 16 vCPUs (AMD EPYC).", "r²SCAN single point with electric field gradients (11 atoms, 400 k-points): 31 s on 4 vCPUs (AMD EPYC).", "Together these used 7.1 vCPU-minutes."]}}